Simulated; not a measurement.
{"formula": "BiCo3O8", "space_group": "C2/m", "property": "relaxed structure and formation energy", "method": {"name": "r²SCAN+U (U = 2.3 eV on Co)", "program": "dft", "known_error": "On oxides and halides with a U in our tests, it missed measured formation enthalpies by 0.03 eV per atom and volumes by 1% on average. Its competing phases and elements may have used any of our builds. Put on one zero, their energies agreed within 0.13 meV per atom in nine of ten, but about one magnetic run in fifty ended in another state."}, "notes": ["A learned potential took the relaxation's first steps, and DFT finished it. No distortion of lower symmetry was looked for, except any that an order of spins or orbitals brings, so the crystal may be unstable against one.", "The values with spin–orbit coupling rest on a further run, with no atom moved and the spins started along c. All the others leave it out. In our tests on four compounds of Pb, formation energies lay 0.12 eV per atom below measured enthalpies on average without the coupling, and 0.03 below with it.", "The hull is built from a list of measured and predicted phases of these elements, in the same method. Most of those were relaxed by a learned potential and then loosely by DFT, which in a few left the potential's cell as it was.", "The energies of the metals with a U, and of O₂, F₂ and Cl₂, each have a shift that is fitted to measured formation enthalpies.", "A label such as Co1 counts that element's sites, in the structure's order.", "The formation energy is relative to rhombohedral Bi, Co's fitted energy and O₂'s fitted energy.", "Its gap is called direct or indirect in the zone of the magnetic cell, which is twice as large as the crystal's primitive cell and folds its bands.", "In our tests on oxides, the gap in r²SCAN with a U missed measured ones by 0.5 eV on average, and was about as often too wide as too narrow.", "r²SCAN+U can choose the wrong magnetic order, or give one to a crystal that really has none.", "With a U, an order of the d orbitals can distort a crystal far more than it really does."], "caution": "Some of these results are doubtful; see the notes after them.", "structure": {"cell": {"a": 9.623, "b": 5.602, "c": 6.133, "beta": 122.1}, "sites": [["Bi", "2a", 0, 0, 0], ["Co", "2c", 0, 0, 0.5], ["Co", "4f", 0.25, 0.25, 0.5], ["O", "4i", 0.2338, 0, 0.684], ["O", "4i", 0.2571, 0, 0.2944], ["O", "8j", 0.0216, 0.2352, 0.2955]], "relaxed_in": "r²SCAN+U (U = 2.3 eV on Co)", "before_relaxation": {"source": "a calculated one from the Materials Project", "space_group": "R-3m", "cell": {"a": 5.653, "c": 15.785}, "sites": [["Bi", "3a", 0, 0, 0], ["Co", "9d", 0.5, 0, 0.5], ["O", "6c", 0, 0, 0.224], ["O", "18h", 0.1563, 0.8437, 0.0999]]}}, "values": {"formation_energy_eV_per_atom": -0.867, "energy_above_hull_meV_per_atom": 196, "band_gap_eV": 1.37, "gap_is_direct": false, "least_direct_gap_eV": 1.54, "density_g_per_cm3": 6.09, "volume_Å3_per_atom": 11.67, "magnetic_order": "antiferromagnetic", "kind_of_order_is_decided_in_this_method": true, "net_moment_μB_per_formula_unit": 0.0, "formation_energy_with_spin_orbit_eV_per_atom": -0.83, "band_gap_with_spin_orbit_eV": 1.35, "dimensions_of_bonding": 3, "is_polar": false, "nearest_neighbours_Å": {"Co–O": 1.86, "Bi–O": 2.15}, "neighbours": {"Bi": "6 O (2 at 2.15 and 4 at 2.16 Å)", "Co1": "6 O at 1.91 Å [CoO₆ octahedron, angles 83 to 97°]", "Co2": "6 O (2 at 1.86, 2 at 1.87 and 2 at 1.91 Å) [CoO₆ octahedron, angles 84 to 96°]", "O1": "3 Co (2 at 1.86 and 1 at 1.91 Å)", "O2": "2 Co at 1.91 Å (94° apart) and 1 Bi at 2.15 Å", "O3": "2 Co at 1.87 and 1.91 Å (95° apart) and 1 Bi at 2.16 Å"}, "shortest_distances_of_other_pairs_Å": {"Co–Co": 2.78, "Bi–Co": 3.05}, "lowest_mixture_of_other_formulas": [{"formula": "Co3O4", "space_group": "Fd-3m", "share_of_atoms": 0.583, "formation_energy_eV_per_atom": -1.309, "structure_is_from": "the Materials Project"}, {"formula": "BiO2", "space_group": "C2/c", "share_of_atoms": 0.25, "formation_energy_eV_per_atom": -1.199, "structure_is_from": "the Materials Project"}, {"formula": "O2", "share_of_atoms": 0.167}], "energy_above_that_mixture_meV_per_atom": 196}, "notes_on_the_results": {"notes": ["The crystal's relaxation began in space group R-3m with 12 atoms in the primitive cell, and didn't keep that symmetry.", "Through its 6 O, Bi shares edges with 6 Co. Through its 6 O, each Co shares edges with 2 Bi and 4 Co.", "Another structure of this formula, one from the Materials Project in space group P4_32_12, lies 14 meV per atom below the crystal. That structure has a formation energy of −0.881 eV per atom and 11.6 Å³ per atom, and is listed with 48 atoms in its primitive cell. On its own mesh of k-points, that structure's gap is 1.6 eV in r²SCAN+U (a full calculation may find another magnetic order, and a gap that differs by about 1 eV).", "Occupations of the d shells' natural orbitals, out of 1 for each spin, with U = 2.3 eV on Co: Co2, majority 1.00, 0.99, 0.98, 0.57, 0.55 and minority 0.99, 0.97, 0.50, 0.36, 0.16; Co1, 0.99 × 2, 0.97, 0.35, 0.34 in both spins.", "The electrons with a U may settle in several states, and this is the lowest that a search found in this cell. The orbitals with a U have less symmetry than the starting structure, and the atoms were free to follow."]}, "run_times": {"relaxation_and_ground_state": ["The learned potential PET-OMat, first guess at the structure, which DFT may not use (12 atoms): 12 s on 4 vCPUs (AMD EPYC).", "r²SCAN+U single point, 21 runs: from 6 s (12 atoms, 4×4×4 k-mesh, light settings) to 28 s (24 atoms, 32 k-points, spin-polarised, light settings) on 4 vCPUs (AMD EPYC), summing to 5.9 min.", "r²SCAN+U single point, 9 runs (spin-polarised): from 10 s (12 atoms, 160 k-points, light settings) to 27 s (24 atoms, 144 k-points) on 16 vCPUs (AMD EPYC), summing to 2.4 min.", "r²SCAN+U search for the lowest filling of the orbitals, 4 runs (spin-polarised, light settings): from 21 s (24 atoms, 15 k-points) to 3.9 min (12 atoms, 3×3×3 k-mesh) on 4 vCPUs (AMD EPYC), summing to 8.3 min.", "r²SCAN+U relaxation, 3 runs (spin-polarised): from 14 s (12 atoms, 4×4×4 k-mesh, 6 steps) to 70 s (24 atoms, 144 k-points, 7 steps) on 16 vCPUs (AMD EPYC), summing to 1.8 min.", "r²SCAN+U single point with band energies, 3 runs (24 atoms, spin-polarised): from 12 s (24 k-points, bands at 11 k-points) to 40 s (144 k-points, bands at 86 k-points) on 16 vCPUs (AMD EPYC), summing to 73 s.", "r²SCAN+U+SOC single point with band energies (24 atoms, 24 k-points, bands at 11 k-points): 39 s on 16 vCPUs (AMD EPYC).", "Together these used 2.6 vCPU-hours."]}}